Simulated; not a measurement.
{"formula": "KFeBP2O8(OH)", "space_group": "P2_1/c", "property": "electric field gradients and quadrupole couplings", "method": {"name": "r²SCAN+U (U = 2.5 eV on Fe)", "program": "dft", "known_error": "In our tests on 74 crystals, none a known magnet or with a U, 83 quadrupole couplings lay typically 10% from the measured ones, but small ones can be far off, and in four salts with nearly degenerate d orbitals Fe's Mössbauer splittings were mostly 1.6 to 3 times too large."}, "notes": ["The gradients are for atoms at rest. Vzz is the tensor's principal value of largest size. A coupling is the size of eQVzz/h, for the isotope's tabulated quadrupole moment Q (Stone, IAEA, INDC(NDS)-0833, 2021). A site's number counts its element's sites in the structure's order.", "The gradients are those of the magnetic state, whose order, uneven filling of the orbitals or slight distortion can give a site a gradient or an asymmetry that the structure's symmetry forbids. Where it makes a site's atoms differ, the largest is given. An NQR line leaves out the hyperfine field of that order, which would split it.", "Our tests had no ²H. Where water or a CH₃, NH₃ or NH₄ group turns, a measured coupling is an average, and can be far smaller.", "The remaining notes are on the crystal's structure and ground state.", "In our tests on oxides, the gap in r²SCAN with a U missed measured ones by 0.5 eV on average, and was about as often too wide as too narrow.", "r²SCAN+U can choose the wrong magnetic order, or give one to a crystal that really has none."], "caution": "Some of these results are doubtful; see the notes after them.", "structure": {"cell": {"a": 9.44, "b": 8.121, "c": 9.654, "beta": 101.47}, "sites": [["K", "4e", 0.1936, 0.083, 0.0804], ["Fe", "4e", 0.2097, 0.6566, 0.9346], ["H", "4e", 0.3962, 0.0899, 0.4995], ["B", "4e", 0.33, 0.0734, 0.6904], ["P", "4e", 0.0771, 0.5536, 0.2116], ["P", "4e", 0.4223, 0.7477, 0.7199], ["O", "4e", 0.0749, 0.5149, 0.8056], ["O", "4e", 0.0972, 0.6645, 0.0894], ["O", "4e", 0.1116, 0.6409, 0.3556], ["O", "4e", 0.1852, 0.0959, 0.7205], ["O", "4e", 0.3108, 0.0607, 0.5347], ["O", "4e", 0.3478, 0.6296, 0.8043], ["O", "4e", 0.3725, 0.7224, 0.5621], ["O", "4e", 0.4026, 0.571, 0.2633], ["O", "4e", 0.4105, 0.2228, 0.7392]], "relaxed_in": "r²SCAN+U (U = 2.5 eV on Fe)", "starting_structure": "a calculated one from the Materials Project"}, "values": {"sites": {"K": {"Vzz_1e21_V_per_m2": -1.19, "asymmetry": 0.6, "isotope": "39K", "quadrupole_coupling_size_MHz": 1.73, "highest_NQR_line_MHz": 0.916}, "Fe": {"Vzz_1e21_V_per_m2": 2.36, "asymmetry": 0.86}, "H": {"Vzz_1e21_V_per_m2": 4.28, "asymmetry": 0.07, "isotope": "2H", "quadrupole_coupling_size_MHz": 0.296, "highest_NQR_line_MHz": 0.227}, "B": {"Vzz_1e21_V_per_m2": -0.22, "asymmetry": 0.68, "Vzz_axis": "at 67° to its shortest bond (to O)", "isotope": "11B", "quadrupole_coupling_size_MHz": 0.212, "highest_NQR_line_MHz": 0.114}, "P1": {"Vzz_1e21_V_per_m2": 2.67, "asymmetry": 0.31}, "P2": {"Vzz_1e21_V_per_m2": -3.05, "asymmetry": 0.48}, "O1": {"Vzz_1e21_V_per_m2": 9.39, "asymmetry": 0.2, "isotope": "17O", "quadrupole_coupling_size_MHz": 5.82, "highest_NQR_line_MHz": 1.73}, "O2": {"Vzz_1e21_V_per_m2": 9.24, "asymmetry": 0.25, "isotope": "17O", "quadrupole_coupling_size_MHz": 5.72, "highest_NQR_line_MHz": 1.7}, "O3": {"Vzz_1e21_V_per_m2": 9.39, "asymmetry": 0.34, "isotope": "17O", "quadrupole_coupling_size_MHz": 5.81, "highest_NQR_line_MHz": 1.71}, "O4": {"Vzz_1e21_V_per_m2": 11.0, "asymmetry": 0.64, "isotope": "17O", "quadrupole_coupling_size_MHz": 6.82, "highest_NQR_line_MHz": 1.91}, "O5": {"Vzz_1e21_V_per_m2": 12.7, "asymmetry": 0.88, "isotope": "17O", "quadrupole_coupling_size_MHz": 7.89, "highest_NQR_line_MHz": 2.13}, "O6": {"Vzz_1e21_V_per_m2": 9.24, "asymmetry": 0.34, "isotope": "17O", "quadrupole_coupling_size_MHz": 5.72, "highest_NQR_line_MHz": 1.68}, "O7": {"Vzz_1e21_V_per_m2": 8.62, "asymmetry": 0.33, "isotope": "17O", "quadrupole_coupling_size_MHz": 5.34, "highest_NQR_line_MHz": 1.57}, "O8": {"Vzz_1e21_V_per_m2": 12.4, "asymmetry": 0.31, "isotope": "17O", "quadrupole_coupling_size_MHz": 7.69, "highest_NQR_line_MHz": 2.26}, "O9": {"Vzz_1e21_V_per_m2": 11.8, "asymmetry": 0.44, "isotope": "17O", "quadrupole_coupling_size_MHz": 7.3, "highest_NQR_line_MHz": 2.12}}}, "ground_state": {"method": "r²SCAN+U", "program": "dft", "energy_above_hull_meV_per_atom": 0, "magnetic_order": "antiferromagnetic"}, "notes_on_the_results": {"notes": ["By Löwdin's projections, B's p orbital along the axis of Vzz holds 0.58 electrons, and the two across it 0.58 each on average. These counts move charge from anions to cations, so they compare only between sites with like neighbours, and to about 0.03 electron. In our tests an imbalance of under 0.2 electron followed the gradient poorly.", "Where the asymmetry is near 1, Vzz's sign and axis say little."]}, "run_times": {"this_property": ["r²SCAN+U single point with electric field gradients (60 atoms, 54 k-points, spin-polarised): 2.2 min on 16 vCPUs (AMD EPYC).", "r²SCAN+U single point (60 atoms, 54 k-points, spin-polarised): 86 s on 16 vCPUs (AMD EPYC).", "Together these used 59 vCPU-minutes."]}}